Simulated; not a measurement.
{"formula": "LaRu4P3", "space_group": "P4/mmm", "property": "electric field gradients and quadrupole couplings", "method": {"name": "r²SCAN", "program": "dft", "known_error": "In our tests on 74 crystals, 83 quadrupole couplings of various elements lay typically 10% from the measured ones, and within 25% four times in five, though small ones can be far off."}, "notes": ["The gradients are for atoms at rest. Vzz is the tensor's principal value of largest size. A coupling is the size of eQVzz/h, for the isotope's tabulated quadrupole moment Q (Stone, IAEA, INDC(NDS)-0833, 2021). A site's number counts its element's sites in the structure's order."], "caution": "Some of these results are doubtful; see the notes after them.", "values": {"sites": {"La": {"Vzz_1e21_V_per_m2": -10.1, "asymmetry": 0.0, "Vzz_axis": "along c", "isotope": "139La", "quadrupole_coupling_size_MHz": 50.5, "highest_NQR_line_MHz": 10.8}, "Ru": {"Vzz_1e21_V_per_m2": 3.01, "asymmetry": 0.25, "isotope": "101Ru", "quadrupole_coupling_size_MHz": 33.5, "highest_NQR_line_MHz": 9.93}, "P1": {"Vzz_1e21_V_per_m2": -0.26, "asymmetry": 0.0}, "P2": {"Vzz_1e21_V_per_m2": 2.71, "asymmetry": 0.0}}}, "structure": {"cell": {"a": 4.007, "c": 8.052}, "sites": [["La", "1a", 0, 0, 0], ["Ru", "4i", 0, 0.5, 0.3283], ["P", "1b", 0, 0, 0.5], ["P", "2h", 0.5, 0.5, 0.1933]], "relaxed_in": "r²SCAN", "starting_structure": "a calculated one from the Alexandria database"}, "ground_state": {"method": "r²SCAN", "program": "dft", "energy_above_hull_meV_per_atom": 39, "magnetic_order": "none"}, "notes_on_the_results": {"notes": ["At Ru, P1 and P2, a coarser mesh of k-points may change the gradient by up to a quarter, or by 0.04 × 10²¹ V/m² where it is small."]}, "run_times": {"this_property": ["r²SCAN single point with electric field gradients (8 atoms, 3,072 k-points): 11 s on 16 vCPUs (AMD EPYC).", "r²SCAN single point with electric field gradients (8 atoms, 1,440 k-points): 11 s on 4 vCPUs (AMD EPYC).", "Together these used 3.7 vCPU-minutes."]}}